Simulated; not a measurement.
{"formula": "Mg3Zn8In", "space_group": "P3m1", "property": "Bader charges", "method": {"name": "r²SCAN, with Bader's analysis of the density", "program": "our DFT code", "known_error": "In our tests on over 100 crystals, our DFT code's and VASP's mean charges of an element differed by 0.01 e in the median, and by about 0.3 e at most, in perchlorates, where our DFT code's match a calculation with all the electrons."}, "notes": ["Sites are numbered by element in the order of the structure's list, and are given only where an element's atoms differ by 0.05 e or more.", "A Bader charge is not an oxidation state: in a salt it's usually smaller, and in an alloy it also counts how the atoms share the space.", "Our own script averages the atoms' charges, and gives any maximum of the density on a bond between two like atoms of a non-metal or metalloid to those atoms.", "Electrons between the atoms, as in an electride, count as an atom's unless the density has a maximum there."], "structure": {"cell": {"a": 5.171, "c": 8.514}, "sites": [["Mg", "1a", 0, 0, 0], ["Mg", "1a", 0, 0, 0.3664], ["Mg", "1b", "1/3", "2/3", 0.4907], ["Zn", "1c", "2/3", "1/3", 0.4357], ["Zn", "1c", "2/3", "1/3", 0.9346], ["Zn", "3d", 0.4981, 0.5019, 0.1863], ["Zn", "3d", 0.8363, 0.1637, 0.6782], ["In", "1b", "1/3", "2/3", 0.8678]], "relaxed_in": "r²SCAN", "starting_structure": "a calculated one from the Alexandria database"}, "values": {"mean_charges_e": {"Mg": 1.56, "Zn": -0.57, "In": -0.11}, "charges_of_unlike_sites_e": {"Zn1": -0.83, "Zn2": -0.44, "Zn3": -0.65, "Zn4": -0.46}, "mean_basin_volumes_Å3": {"Mg": 6.6, "Zn": 19.2, "In": 23.5}}, "ground_state": {"method": "r²SCAN", "program": "our DFT code", "energy_above_hull_meV_per_atom": 29, "magnetic_order": "none"}, "run_times": {"this_property": ["Our DFT code, r²SCAN single point with Bader charges (12 atoms, 576 k-points): 48 s on 4 vCPUs (AMD EPYC)."]}}